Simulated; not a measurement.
{"formula": "HfAgGa2", "space_group": "P4/mmm", "property": "relaxed structure and formation energy", "method": {"name": "r²SCAN", "program": "dft", "known_error": "On alloys and other crystals with few anions or none in our tests, it missed measured formation enthalpies by 0.05 eV per atom and volumes by 1.5% on average. Its competing phases and elements may have used any of our builds. Put on one zero, their energies agreed within 0.13 meV per atom in nine of ten, but about one magnetic run in fifty ended in another state."}, "notes": ["A learned potential took the relaxation's first steps, and DFT finished it. No distortion of lower symmetry was looked for, except any that an order of spins or orbitals brings, so the crystal may be unstable against one.", "The values with spin–orbit coupling rest on a further run, with no atom moved. All the others leave it out.", "The hull is built from a list of measured and predicted phases of these elements, in the same method. Most of those were relaxed by a learned potential and then loosely by DFT, which in a few left the potential's cell as it was.", "In our tests the cohesive energies of 22 transition metals missed by 0.4 eV per atom on average, and a compound carries its elements' errors in proportion.", "The states at the Fermi level are averaged over about 0.1 eV.", "The formation energy is relative to hcp Hf, fcc Ag and α-Ga.", "Our list of phases has no other structure of this formula, so none was compared.", "The relaxed crystal is itself among the listed phases, one from the Materials Project."], "values": {"formation_energy_eV_per_atom": -0.308, "energy_above_hull_meV_per_atom": 68, "cohesive_energy_eV_per_atom": 4.04, "band_gap_eV": 0.0, "states_at_fermi_level_per_eV_per_atom": 0.3, "unenhanced_sommerfeld_coefficient_mJ_per_K2_per_mol_of_atoms": 0.7, "density_g_per_cm3": 10.3, "volume_Å3_per_atom": 17.16, "magnetic_order": "none", "formation_energy_with_spin_orbit_eV_per_atom": -0.306, "band_gap_with_spin_orbit_eV": 0.0, "states_at_fermi_level_with_spin_orbit_per_eV_per_atom": 0.3, "dimensions_of_bonding": 3, "is_polar": false, "nearest_neighbours_Å": {"Ag–Ga": 2.87, "Hf–Ga": 2.87}, "neighbours": {"Hf": "8 Ga at 2.87 Å and 4 Ag at 2.95 Å [cuboctahedron]", "Ag": "8 Ga at 2.87 Å and 4 Hf at 2.95 Å [cuboctahedron]", "Ga": "4 Hf at 2.87 Å, 4 Ag at 2.87 Å and 4 Ga at 2.95 Å [cuboctahedron]"}, "shortest_distances_of_other_pairs_Å": {"Hf–Hf": 3.93, "Ag–Ag": 3.93}, "lowest_mixture_of_other_formulas": [{"formula": "HfGa2", "space_group": "I4_1/amd", "share_of_atoms": 0.75, "formation_energy_eV_per_atom": -0.501, "structure_is_from": "the Materials Project"}, {"formula": "Ag", "share_of_atoms": 0.25}], "energy_above_that_mixture_meV_per_atom": 68}, "structure": {"cell": {"a": 4.176, "c": 3.935}, "sites": [["Hf", "1a", 0, 0, 0], ["Ag", "1c", 0.5, 0.5, 0], ["Ga", "2e", 0, 0.5, 0.5]], "relaxed_in": "r²SCAN", "before_relaxation": {"source": "a calculated one from the Materials Project", "space_group": "P4/mmm", "cell": {"a": 4.206, "c": 3.99}, "sites": [["Hf", "1a", 0, 0, 0], ["Ag", "1c", 0.5, 0.5, 0], ["Ga", "2e", 0, 0.5, 0.5]]}}, "notes_on_the_results": {"notes": ["No lower state came from starting with parallel or opposed spins."]}, "run_times": {"relaxation_and_ground_state": ["The learned potential PET-MAD, first guess at the structure, which DFT may not use (4 atoms): 16 s on 4 vCPUs (AMD EPYC).", "r²SCAN single point, 9 runs: from 6 s (4 atoms, 432 k-points, light settings) to 14 s (8 atoms, 216 k-points, spin-polarised, light settings) on 4 vCPUs (AMD EPYC), summing to 76 s.", "r²SCAN relaxation (4 atoms, 588 k-points, 6 steps): 13 s on 4 vCPUs (AMD EPYC).", "r²SCAN relaxation (4 atoms, 2,904 k-points, 4 steps): 10 s on 16 vCPUs (AMD EPYC).", "r²SCAN single point with band energies (4 atoms, 640 k-points, bands at 283 k-points): 10 s on 4 vCPUs (AMD EPYC).", "r²SCAN single point with density of states (4 atoms, 2,000 k-points): 18 s on 4 vCPUs (AMD EPYC).", "r²SCAN+SOC single point with density of states (4 atoms, 2,000 k-points): 15 s on 16 vCPUs (AMD EPYC).", "Together these used 16 vCPU-minutes."]}}